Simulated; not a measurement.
{"formula": "Mg2NF", "space_group": "I4_1/amd", "property": "point defect", "of": {"defect": "interstitial N"}, "method": {"name": "HSE06 supercell at one k-point, with the atoms held where r²SCAN left them after a search in PBEsol, and corrected for its size", "program": "VASP 6.6.1, with our DFT code for the band gap and the permittivities, and pydefect 0.10.1 for the correction", "known_error": "This sort of defect wasn't checked systematically, but donors' levels deeper than 0.1 eV were 0.3 eV from measured ones on average, and anion vacancies' 0.5 eV."}, "notes": ["Charges from +3 to −3 were calculated, in a supercell of 72 atoms whose images lie 10.1 Å apart. There, at one mean-value k-point, away from Γ, VASP relaxed 31 defect structures with PBEsol, and then, with r²SCAN, the best at each charge that the defect held. A relaxation stops, often at its first step in the second functional, once it is predicted to gain under 4 meV more in the first or 8 meV in the second, and that gain is counted. One that runs out of steps may have up to 50 meV left. The size correction (after Kumagai and Oba) uses a static permittivity of 9.0 to 12.5 by axis.", "Each charge's spin was chosen at a k-point that splits degenerate levels, and in PBEsol unless another came close there, so a higher one may be the true one. Only its likeliest places were calculated, so a lower one may have been missed. Only the nearest neighbours are listed, so longer bonds may be left out.", "The remaining notes are on the crystal's structure and ground state.", "The gap in r²SCAN is typically 20 to 30% too narrow, by our tests."], "caution": "Some of these results are doubtful; see the notes after them.", "structure": {"origin_choice": 2, "cell": {"a": 4.173, "c": 10.054}, "sites": [["Mg", "8e", 0, 0.25, 0.0874], ["N", "4a", 0, 0.75, 0.125], ["F", "4b", 0, 0.25, 0.375]], "relaxed_in": "r²SCAN", "starting_structure": "a calculated one from the Materials Project"}, "values": {"host_band_gap_eV": 3.6, "stable_charges": [2, 1, 0, -1], "transition_levels": [{"charges": "+2/+1", "above_valence_band_eV": 0.17, "below_conduction_band_eV": 3.43}, {"charges": "+1/0", "above_valence_band_eV": 1.92, "below_conduction_band_eV": 1.68}, {"charges": "0/-1", "above_valence_band_eV": 2.64, "below_conduction_band_eV": 0.96}]}, "ground_state": {"method": "r²SCAN", "program": "our DFT code", "energy_above_hull_meV_per_atom": 4, "magnetic_order": "none"}, "notes_on_the_results": {"notes": ["VASP then ran HSE06 on five of the defect's structures and on the perfect cell, with the atoms held. Those are the states that were stable in r²SCAN or might become so, and the hybrid hasn't tested any other charge. The valence-band top is the perfect cell's highest level, moved by r²SCAN's step from its k-point to the true top, and the gap of 3.6 eV is HSE06's by our DFT code.", "As the Fermi level rises through the gap, the defect's charge goes from +2 to +1, then 0, then −1. (+2/+1) lies 0.17 eV above the valence-band top and 3.43 eV below the conduction-band bottom. (+1/0) lies 1.92 eV above the valence-band top and 1.68 eV below the conduction-band bottom. (0/−1) lies 2.64 eV above the valence-band top and 0.96 eV below the conduction-band bottom.", "Counting from the valence-band top, the study from r²SCAN's energies, in the same gap, has (+2/+1) at 0.36 eV; (+1/0) at 1.98 eV; (0/−1) at 2.62 eV.", "At a charge of −1, it has 1 N at 1.59 Å and 1 Mg at 1.92 Å. At a charge of 0, with one unpaired electron and 86% of the atoms' spin on two N, it has 1 N at 1.41 Å. At a charge of +1, with two unpaired electrons and 87% of the atoms' spin on two N, it has 1 N at 1.30 Å. At a charge of +2, with one unpaired electron and 86% of the atoms' spin on two N, it has 1 N at 1.24 Å.", "At a charge of +2, HSE06 leaves a force of 2.2 eV/Å, net of any in the perfect cell, on an atom, so that state might gain up to some tenths of an eV by relaxing.", "That near the valence-band top, and at so high a charge, (+2/+1) may not lie in the gap at all, given the error of the correction for the cell's size.", "In the study in r²SCAN, the last hole at a charge of +2 is bound hardly more deeply, if at all, than one that traps itself in the perfect crystal, which gains 0.33 eV with its self-interaction avoided. So it may belong or pass to the host, and that charge may not be stable. HSE06 often makes so wide a gap too narrow, by a few tenths of an eV or, in the widest, by over 2 eV, so levels may lie further from one edge or both than is given, and one just inside the true gap may be missed."]}, "run_times": {"this_property": ["Our DFT code, r²SCAN single point (8 atoms, 128 k-points): 5 s on 4 vCPUs (AMD EPYC).", "Our DFT code, HSE06 single point with band energies (8 atoms, 147 k-points, bands at 2 k-points): 20 s on 16 vCPUs (AMD EPYC).", "Our DFT code, r²SCAN single point with band energies (8 atoms, 243 k-points, bands at 4 k-points): 4 s on 4 vCPUs (AMD EPYC).", "Our DFT code, r²SCAN DFPT Γ-point phonons, permittivity and Born charges with their ground state (8 atoms, 200 k-points, further k-points of its own for the field's response): 12 s on 16 vCPUs (AMD EPYC).", "pydefect, finite-size charge corrections, 37 runs: 2 to 3 s each on 4 vCPUs, summing to 91 s.", "Its runs, timed or not, include those on the perfect crystal, and the semilocal search for the defect's structures."]}}